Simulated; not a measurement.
{"material": "rutile TiO₂ with 1 In for Ti and 1 interstitial Li in 16 formula units, in the lowest arrangement found, stress-free", "wanted": "its permittivity, soft modes and gap, as a capacitor's dielectric", "series": ["rutile TiO₂ with 1 M for Ti and 1 interstitial Li in 16 formula units, in the lowest arrangement found, stress-free: M changes", "rutile TiO₂ with n times 1 In for Ti and 1 interstitial Li, in the lowest arrangement found, stress-free: the share changes", "rutile TiO₂ with 1 In for Ti in 16 formula units, made neutral, in the lowest arrangement found, stress-free: what makes it neutral changes"], "method": "Plane-wave PAW DFT in VASP 6.6.1 (a patched build, r10), at 0 K and without spin, in a neutral periodic cell, Ti₁₅InLiO₃₂. It has a cutoff of 600 eV, mostly the GW potentials, a correction for Pulay stress, and 8 k-points, moved a quarter of a step off Γ. The learned potential PET-MAD relaxed all 5 distinct arrangements of the added and missing atoms. It then searched for distortions from 184 shaken starts, and PBEsol relaxed its lowest 3 minima and went on from the lowest. The arrangements had two searches, of which the second and longer favoured symmetric ones, and replaced the first only if PBEsol put it 3 meV per formula unit lower. Each functional relaxed the atoms and the lattice itself, and went on downhill wherever a vibration at Γ was unstable, alone or with a strain, whose stiffness was taken from the learned potential. So only distortions with this cell's period were tried. Force constants are by central differences: along all 144 directions in PBEsol, and along the soft and polar ones (20 in r²SCAN+rVV10 and 24 in the LDA) in the others, with PBEsol's between the rest. Optical permittivities and Born charges are by perturbation theory, which VASP doesn't have for meta-GGAs. So each permittivity that is labelled r²SCAN+rVV10 has that functional's structure and forces, but PBEsol's optical part and Born charges on that structure. For fields of 1 MV/cm, the atoms are relaxed at fixed strain under the field's forces on their zero-field Born charges, with the symmetry that the field leaves. Gaps are on a finer mesh through Γ. A hybrid's is for the r²SCAN+rVV10 structure, as PBEsol's gap there plus the hybrid's change from it on a coarse mesh. The dielectric-dependent hybrid is PBE0 with its share of exact exchange set to 1 over PBEsol's mean optical permittivity there.", "definitions": "Permittivities are relative and at fixed strain, for one domain with classical ions at 0 K, and have no part from moving walls, hopping defects or carriers. a, b and c are the conventional axes of the ideal rutile structure, as this cell deforms them. Where it shears them, values along a, b and c are along the three perpendicular directions that lie nearest to them. A mean is a third of the trace. A numerical range is for every force constant being 0.1 eV/Å² stiffer or softer, and a permittivity is given as over a value where a direction that carries a dipole is too flat to resolve. The permittivity between two fields is the change in electric displacement over the change in field, each applied to the relaxed cell. An axis's soft mode is the lowest transverse vibration that gives at least a tenth of the ions' permittivity along it, or else the one that gives most. Where several give about a tenth, a slight change in the forces can change which that is. A negative frequency is an imaginary one. A polar distortion is one that allows a polarisation which the ions on their ideal sites wouldn't, and may be only a dopant's off-centring. Shifts are from the nearest ideal sites, less the anions' mean shift. Their polarisation has no part from the electrons, and includes that of the atoms that move around a dopant or vacancy, which isn't ferroelectricity. Space groups hold within 0.012 Å, and coordinations are Hoppe's effective ones. A cell's framework is the bonds of the cations on Ti's sites, up to 1.3 times each one's mean length. The cell counts as its phase while it keeps most of the ideal framework's bonds, gains few others, and keeps roughly its shape, so it may be tilted, distorted, or rebuilt around a dopant.", "known_errors": ["Against measurements, where the first method is judged by marks that were set beforehand. In these checks alone, a cell with any polar distortion counts as having a 1/ε of 0, since none of the measured crystals is ferroelectric.", "1/ε of rutile, anatase, SnO₂ and GeO₂ at room temperature, in r²SCAN+rVV10, PBEsol and the LDA: 7 values are off by a mean 27%, 31% and 21%, or with signs −23%, −31% and −19% (mark 20%). That misses.", "1/ε of rutile, titanates and BaZrO₃ under 50 K, in r²SCAN+rVV10, PBEsol and the LDA: 6 values are off by a mean 32%, 49% and 31%, or with signs −27%, −49% and −2.7% (mark 20%). That misses.", "1/ε between undoped oxides or their axes, in r²SCAN+rVV10, PBEsol and the LDA: 20 changes are off by 23%, 24% and 26% of their mean size (mark 50%); the sign is right in 20, 20 and 20 of 20 (mark 80%). That passes. Scored again afterwards, with each polar cell's own permittivity: 20 changes are off by 24%, 26% and 26% of their mean size; the sign is right in 20, 19 and 20 of 20.", "1/ε with doping or alloying, in rutile, perovskites and MgO, where Al in rutile has only a sign, in r²SCAN+rVV10, PBEsol and the LDA: 7 changes are off by 132%, 122% and 136% of their mean size (mark 50%); the sign is right in 8, 5 and 7 of 10 (mark 80%). That misses. Scored again afterwards, with each polar cell's own permittivity: 7 changes are off by 62%, 72% and 63% of their mean size; the sign is right in 8, 6 and 7 of 10.", "SrTiO₃'s permittivity between ±1 MV/cm at room temperature, from a fit that is probably extrapolated, and which of two directions in rutile a field lowers more, in r²SCAN+rVV10, PBEsol and the LDA: 1 value is off by 39%, 54% and 17%, or with signs 39%, 54% and 17% (mark 30%); the sign is right in 1, 1 and 1 of 1 (mark 100%). That misses.", "Undoped oxides' soft modes at room temperature, in r²SCAN+rVV10, PBEsol and the LDA: 11 values are off by a mean 17%, 27% and 15%, or with signs −14%, −27% and −9% (mark 15%). That misses.", "Undoped oxides' lattice constants at room temperature, in r²SCAN+rVV10, PBEsol and the LDA: 12 values are off by a mean 0.2%, 0.3% and 1.2%, or with signs −0.2%, −0.3% and −1.2% (mark 0.5%). That passes.", "Undoped oxides' optical permittivity, which for the first method is PBEsol's on its structure, in r²SCAN+rVV10, PBEsol and the LDA: 7 values are off by a mean 15%, 16% and 15%, or with signs 15%, 16% and 15% (mark 10%). That misses.", "Undoped oxides' gaps, mostly optical ones, in HSE06, the dielectric-dependent hybrid, r²SCAN+rVV10, PBEsol and the LDA: 18 values are off by a mean 8%, 6%, 29%, 42% and 40%, or with signs −2.6%, 3.0%, −29%, −42% and −40% (mark 10%); 11 changes are off by 38%, 20%, 38%, 48% and 43% of their mean size (mark 50%); the sign is right in 10, 11, 10, 9 and 10 of 11 (mark 80%). That passes.", "Undoped rutile TiO₂ is much too soft here. Its permittivity in r²SCAN+rVV10 is about 270 along a and 440 along c, against a measured 90 and 167 at room temperature, and 115 and 251 at 4 K (Samara and Peercy). So it probably turns polar too readily with strain or dopants. In PBEsol even the stress-free crystal distorts, by its vibration at (½, ½, ¼), which the real one doesn't.", "A ferroelectric cell's permittivity is that of one frozen domain. So a dopant or strain that makes it more polar can lower it here, and yet raise it at room temperature, by bringing the Curie point nearer. No such permittivity has a check against measurements.", "A finer k-mesh moved a soft mode's force constant by up to 0.1 eV/Å² in rutile, anatase and SrTiO₃, which is about 3% of a permittivity of 100, and 30% of one of 1,000. Equivalent axes can differ by as much. Four cases were repeated whole on finer meshes, which moved their gaps by under 1%.", "In the first 63 repeats in Quantum ESPRESSO, with other potentials, PBEsol's 1/ε differed by a median 3%. Soft crystals differed more: KTaO₃'s permittivity was about 330 here and 2,500 there, and BaO's 109 and 75.", "A doped cell is one arrangement, and not an average over them. So the arrangement, and the cell's shape, can decide the sign of a change, and of a trend with the share.", "The learned potential slightly favours polar forms. Of the first 135 cells that were searched again from another seed, two ended lower, by 1 and 4 meV per formula unit. "], "static_permittivity_along_a_b_c": {"r²SCAN+rVV10": [132, 143, 176], "PBEsol": [150, 156, 217], "LDA": [113, 127, 175]}, "mean_static_permittivity": {"r²SCAN+rVV10": 150, "PBEsol": 175, "LDA": 138}, "principal_static_permittivities": {"r²SCAN+rVV10": [101, 170, 181], "PBEsol": [108, 190, 225], "LDA": [97.2, 143, 175]}, "optical_permittivity_along_a_b_c": {"PBEsol on the r²SCAN+rVV10 structure": [6.74, 6.8, 8.06], "PBEsol": [6.64, 6.68, 7.99], "LDA": [6.86, 6.91, 8.15]}, "along c (the most polarisable axis in PBEsol)": {"static_permittivity's_numerical_range": {"r²SCAN+rVV10": [168, 186], "PBEsol": [203, 235], "LDA": [167, 183]}, "permittivity_between_fields_of_±1_MV_per_cm": {"r²SCAN+rVV10": 171, "PBEsol": 211, "LDA": 170}, "polarisation_gained_in_each_field_uC_per_cm2": {"r²SCAN+rVV10": [14.05, 16.11], "PBEsol": [16.55, 20.6], "LDA": [13.96, 16.0]}, "energy_stored_in_each_field_J_per_cm3": {"r²SCAN+rVV10": [6.77, 8.12], "PBEsol": [7.89, 10.52], "LDA": [6.74, 8.05]}}, "soft_mode_along_a_b_c_per_cm": {"r²SCAN+rVV10": [60, 60, 180], "PBEsol": [54, 54, 70], "LDA": [165, 67, 101]}, "its_share_of_the_ions'_permittivity": {"r²SCAN+rVV10": [0.21, 0.25, 0.21], "PBEsol": [0.25, 0.3, 0.13], "LDA": [0.2, 0.15, 0.12]}, "the_cell's_lowest_and_highest_optical_vibration_per_cm": {"PBEsol": [54, 801]}, "gap_eV": {"r²SCAN+rVV10": 2.35, "PBEsol": 2.02, "LDA": 1.96, "HSE06": 3.54, "dielectric-dependent hybrid": 3.25}, "dielectric-dependent_hybrid's_share_of_exact_exchange": 0.139, "space_group": {"r²SCAN+rVV10": "P1, whose arrangement is itself polar", "PBEsol": "P1, whose arrangement is itself polar", "LDA": "P1, whose arrangement is itself polar"}, "a_b_c_A": {"r²SCAN+rVV10": [4.6, 4.666, 2.965], "PBEsol": [4.613, 4.677, 2.955], "LDA": [4.561, 4.63, 2.934]}, "angles_deg": {"r²SCAN+rVV10": [90.0, 89.9, 90.0], "PBEsol": [90.0, 89.9, 90.0], "LDA": [90.0, 89.9, 90.0]}, "volume_per_formula_unit_A3": {"r²SCAN+rVV10": 31.82, "PBEsol": 31.88, "LDA": 30.98}, "mean_polar_shift_of_Ti_along_a_b_c_A": {"r²SCAN+rVV10": [0.013, 0.023, 0.016], "PBEsol": [0.014, 0.031, 0.022], "LDA": [0.011, 0.02, 0.013]}, "polarisation_of_the_ions'_shifts_by_formal_charges_uC_per_cm2": {"r²SCAN+rVV10": 5.1, "PBEsol": 6.9, "LDA": 4.3}, "what_explains_them_in_r²SCAN+rVV10": {"by_element": {"Ti": {"mean_bond_A": 1.95, "shortest_bond_A": 1.834, "coordination": 5.7, "largest_shift_A": 0.26, "mean_PBEsol_born_charge_along_a_b_c_e": [5.81, 5.94, 7.26]}, "In": {"mean_bond_A": 2.116, "shortest_bond_A": 2.105, "coordination": 6.0, "largest_shift_A": 0.09, "mean_PBEsol_born_charge_along_a_b_c_e": [3.92, 3.89, 4.0]}, "O": {"largest_shift_A": 0.27, "mean_PBEsol_born_charge_along_a_b_c_e": [-2.88, -2.94, -3.56]}, "Li": {"mean_bond_A": 1.938, "shortest_bond_A": 1.819, "coordination": 5.0, "largest_shift_A": 0.04, "mean_PBEsol_born_charge_along_a_b_c_e": [1.08, 1.1, 1.05]}}, "framework's_bonds": {"ideal": 96, "lost": 0, "new": 0}, "valence_edge": {"over_the_mean_potential_at_the_oxygen_cores_eV": 122.68, "elements'_shares": {"O": 0.98}}, "conduction_edge": {"over_the_mean_potential_at_the_oxygen_cores_eV": 125.02, "elements'_shares": {"Ti": 0.94, "O": 0.06}}}, "changes": {"from": "rutile TiO₂, stress-free", "1000 over the mean static permittivity": {"r²SCAN+rVV10": 3.5, "PBEsol": 3.6, "LDA": 3.1, "methods_agree_on_the_sign": "yes"}, "the permittivity between fields of ±1 MV/cm along the most polarisable axis": {"r²SCAN+rVV10": -133.0, "PBEsol": -204.0, "LDA": -102.0, "methods_agree_on_the_sign": "yes"}, "the gap, in eV": {"r²SCAN+rVV10": 0.14, "PBEsol": 0.15, "LDA": 0.12, "HSE06": 0.14, "dielectric-dependent hybrid": 0.25, "methods_agree_on_the_sign": "yes"}}, "r²SCAN+rVV10_structure": {"cell_A": [[4.603, 4.668, 5.933], [4.597, 4.665, -5.926], [-4.602, 4.665, -5.931]], "fractional_positions": {"Ti": "0.1246 0.3748 0.9990; 0.0134 0.0065 0.0080; 0.3914 0.1257 0.0047; 0.1360 0.8684 0.5016; 0.0083 0.4897 0.5113; 0.3723 0.6156 0.4973; 0.2387 0.2410 0.4941; 0.6195 0.4042 0.4729; 0.4975 0.0032 0.4974; 0.2435 0.7519 0.9950; 0.6244 0.8468 0.0278; 0.4959 0.5005 0.9857; 0.8793 0.6382 0.0025; 0.7644 0.2571 0.0035; 0.7598 0.7523 0.5101", "In": "0.8657 0.1206 0.4997", "O": "0.1018 0.0973 0.4880; 0.2183 0.2720 0.6944; 0.4584 0.0194 0.6914; 0.0285 0.4783 0.3035; 0.0955 0.6000 0.9954; 0.2757 0.2272 0.2990; 0.1605 0.1475 0.0101; 0.3413 0.3540 0.9885; 0.5925 0.0979 0.9827; 0.0364 0.9680 0.8209; 0.2783 0.7287 0.8036; 0.1560 0.6466 0.5075; 0.3452 0.8472 0.4929; 0.5292 0.4764 0.8005; 0.2188 0.7688 0.1993; 0.4139 0.3919 0.5152; 0.5895 0.6067 0.4903; 0.7902 0.2283 0.8105; 0.4710 0.5282 0.1902; 0.6347 0.1563 0.5177; 0.8414 0.3657 0.4934; 0.7064 0.2805 0.1781; 0.9708 0.0257 0.1968; 0.7217 0.7790 0.6944; 0.9709 0.5208 0.6994; 0.5355 0.9817 0.3039; 0.4027 0.8996 0.0115; 0.7771 0.7214 0.3059; 0.6569 0.6454 0.0046; 0.8325 0.8581 0.9872; 0.9050 0.4034 0.0049; 0.9130 0.8783 0.5068", "Li": "0.6204 0.1281 0.7504"}}, "run_times": ["a search with the learned potential PET-MAD, 2 runs (49 atoms): 411 to 543 s each on 16 vCPUs (AMD EPYC).", "a search with the learned potential PET-MAD, 2 runs (49 atoms): 435 to 479 s each on 32 vCPUs (AMD EPYC).", "PBEsol relaxation in VASP, 12 runs (49 atoms): 272 to 1,386 s each on 32 vCPUs (AMD EPYC, Intel Xeon).", "PBEsol forces on displaced atoms in VASP, 36 runs (49 atoms): 1,557 to 4,375 s each on 32 vCPUs (AMD EPYC, Intel Xeon).", "r²SCAN+rVV10 relaxation in VASP, 4 runs (49 atoms): 1,532 to 1,755 s each on 32 vCPUs (AMD EPYC).", "PBEsol permittivity and Born charges by perturbation theory in VASP, 3 runs (49 atoms): 2,512 to 5,585 s each on 32 vCPUs (AMD EPYC, Intel Xeon).", "r²SCAN+rVV10 forces on displaced atoms in VASP, 17 runs (49 atoms): 1,071 to 3,158 s each on 32 vCPUs (AMD EPYC, Intel Xeon).", "r²SCAN+rVV10 relaxation under constant forces in VASP, 4 runs (49 atoms): 1,394 to 2,620 s each on 32 vCPUs (AMD EPYC, Intel Xeon).", "r²SCAN+rVV10 levels on a fine mesh in VASP (49 atoms): 1,805 s on 32 vCPUs (AMD EPYC).", "PBEsol relaxation under constant forces in VASP, 2 runs (49 atoms): 954 to 1,151 s each on 32 vCPUs (AMD EPYC, Intel Xeon).", "PBEsol levels on a fine mesh in VASP, 3 runs (49 atoms): 882 to 1,020 s each on 32 vCPUs (AMD EPYC, Intel Xeon).", "LDA relaxation in VASP, 2 runs (49 atoms): 953 to 1,220 s each on 32 vCPUs (AMD EPYC).", "LDA forces on displaced atoms in VASP, 10 runs (49 atoms): 279 to 2,551 s each on 32 vCPUs (AMD EPYC, Intel Xeon).", "LDA permittivity and Born charges by perturbation theory in VASP (49 atoms): 4,803 s on 32 vCPUs (Intel Xeon).", "LDA relaxation under constant forces in VASP, 2 runs (49 atoms): 940 to 1,000 s each on 32 vCPUs (AMD EPYC).", "LDA levels on a fine mesh in VASP (49 atoms): 679 s on 32 vCPUs (AMD EPYC).", "HSE06 single point in VASP, 2 runs (49 atoms): 1,729 to 2,435 s each on 32 vCPUs (AMD EPYC, Intel Xeon).", "dielectric-dependent hybrid single point in VASP (49 atoms): 1,638 s on 32 vCPUs (Intel Xeon)."]}